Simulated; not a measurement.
{"formula": "Lu2Ru2O7", "space_group": "Fd-3m", "property": "thermal expansion", "method": {"name": "the quasi-harmonic approximation to first order (Grüneisen's relation), by finite displacements in r²SCAN", "program": "The DFT code for the forces and stresses, with our own scripts for the phonons and their sums", "known_error": "In our test of r²SCAN on 31 insulators without moments, mostly simple and all bonded in three dimensions, the mean coefficient near 300 K was typically 9% from the measured one, and nine in ten were within 20%."}, "notes": ["The phonons are frozen waves at one special wavevector, in a supercell of 44 atoms, with the crystal pulled and pushed by up to 0.8%.", "The modes and the stiffness are kept as at 0 K, so above 300 K a real crystal's coefficient usually rises further than these do.", "The full quasi-harmonic approximation, which lets the crystal soften as it swells and here, as a simplification, takes each frequency as a straight line in the strain, is no surer than the first order.", "In our test, a finer set of wavevectors typically moved the Grüneisen parameter of a group of modes by under 0.1, but by up to 0.4, and its mean frequency by up to 6%.", "The listed modes are at the volume of 0 K, and their Grüneisen parameters are for pressure from all sides. A single mode's is less sure than a group's, above all at a low frequency.", "Left out are defects, melting and other changes of phase, and any anharmonicity beyond the modes' shift with strain.", "The spins are held in their order of 0 K at every temperature, so the change of volume as that order is lost, as in Invar, is left out too, as is their heat capacity.", "A mean coefficient is over the directions, and at one temperature unless a range is named. The bulk moduli are Reuss's bound. Those at 0 and 300 K are the static lattice's at those temperatures' volumes, so they have only the softening that comes from swelling. The modes are grouped by frequency, and their Grüneisen parameters are weighted by heat capacity. Those, the thermal pressures and any compliances are at the volume of 0 K with zero-point motion, and the mean coefficient is the thermal pressure over three times the modulus there.", "The remaining notes are on the crystal's structure and ground state.", "r²SCAN can choose the wrong magnetic order, or give one to a crystal that really has none."], "caution": "The crystal's structure or ground state is in some doubt; see the notes after the results.", "values": {"mean_linear_expansion_at_300_K_1e-6_per_K": 8.0, "mean_linear_expansion_by_temperature_1e-6_per_K": {"100 K": 4.2, "200 K": 6.7, "300 K": 8.0, "400 K": 8.7, "500 K": 9.1, "700 K": 9.4, "1000 K": 9.6, "1300 K": 9.7}, "mean_linear_expansion_from_300_to_1000_K_1e-6_per_K": 9.2, "fully_quasi_harmonic_expansion_at_300_K_1e-6_per_K": 8.4, "mean_gruneisen_parameter_at_300_K": 1.82, "mean_frequency_by_third_of_the_modes_cm-1": {"lowest": 136, "middle": 332, "highest": 569}, "gruneisen_parameter_by_third_of_the_modes": {"lowest": 2.4, "middle": 1.4, "highest": 1.5}, "part_of_mean_expansion_by_third_of_the_modes_1e-6_per_K": {"lowest": 4.3, "middle": 2.1, "highest": 1.6}, "thermal_pressure_at_300_K_MPa_per_K": 5.1, "zero_point_swelling_percent_of_volume": 0.65, "volume_at_300_K_Å3_per_atom": 11.66, "density_at_300_K_g_per_cm3": 8.59, "static_bulk_modulus_GPa": 216, "bulk_modulus_at_0_K_GPa": 211, "bulk_modulus_at_300_K_GPa": 208, "heat_capacity_at_constant_pressure_at_300_K_J_per_K_mol_atoms": 19.7, "specific_heat_at_300_K_J_per_g_K": 0.326, "electrons_part_of_heat_capacity_J_per_K_mol_atoms": 0.1, "calculated_wavevectors": [{"at": "X", "modes_as_cm-1_and_gruneisen_parameter": [[62, 6.2], [64, 5.8], [76, 3.7], [76, 3.7], [81, 2.7], [82, 2.2], [102, 2.0], [105, 2.1], [107, 3.1], [107, 3.1], [136, 1.6], [144, 1.6], [169, 2.3], [170, 2.32], [179, 1.5], [179, 1.5], [184, 2.19], [185, 0.18], [192, 0.96], [192, 0.96], [196, 1.13], [196, 1.13], [200, 1.96], [203, 0.45], [271, 1.38], [271, 1.38], [273, 1.23], [273, 1.23], [300, 1.65], [300, 1.65], [303, 1.62], [311, 1.61], [327, 1.27], [328, 1.08], [352, 1.48], [364, 1.63], [369, 1.45], [380, 1.69], [384, 1.35], [384, 1.35], [424, 1.48], [429, 1.08], [429, 1.08], [432, 1.36], [432, 1.36], [435, 1.52], [461, 1.43], [461, 1.43], [463, 1.49], [478, 1.44], [526, 2.02], [551, 2.01], [559, 1.32], [568, 1.3], [570, 1.2], [570, 1.2], [593, 1.71], [597, 1.77], [597, 1.77], [612, 1.66], [631, 1.71], [645, 1.68], [660, 1.51], [660, 1.51], [713, 1.48], [724, 1.44]]}]}, "structure": {"origin_choice": 2, "cell": {"a": 10.051}, "sites": [["Lu", "16c", 0, 0, 0], ["Ru", "16d", 0.5, 0.5, 0.5], ["O", "8a", 0.125, 0.125, 0.125], ["O", "48f", 0.4111, 0.125, 0.125]], "relaxed_in": "r²SCAN", "starting_structure": "a calculated one from the Materials Project"}, "ground_state": {"method": "r²SCAN", "program": "dft", "energy_above_hull_meV_per_atom": 0, "magnetic_order": "antiferromagnetic", "kind_of_order_is_decided_in_this_method": false}, "notes_on_the_results": {"notes": ["The wavevectors were chosen by the learned potential PET-OMat, which gives 9.8 × 10⁻⁶/K for the mean coefficient, on a structure that the potential relaxed and DFT didn't. In our tests on smaller cells such a set typically missed a denser one's mean coefficient by 1%, and one time in ten by 4%.", "No mode at these wavevectors has a negative Grüneisen parameter.", "In DFT the crystal has no imaginary mode at the wavevectors that were calculated for these numbers, near the volume that zero-point motion gives it. The electrons are smeared by 0.25 eV, which can hide an instability that comes from states near the Fermi level. The crystal is stable throughout the zone in the learned potential PET-OMat, on a structure that the potential relaxed and DFT didn't.", "A separate calculation of its harmonic spectrum, by frozen waves, found no imaginary mode at its own wavevectors.", "The remaining notes are on the crystal's structure and ground state.", "The magnetic order is undecided, since the states that were compared may fill their orbitals differently.", "In its magnetic order, a distortion shifts atoms by up to 0.02 Å, which is averaged out in the structure that is given.", "Without a U, the gap in r²SCAN of a compound with moments on an open d shell can be several times too narrow.", "The ground state leaves out spin–orbit coupling, which is strong on Ru, and can change or remove the moments, and with them the order and any gap."]}, "run_times": {"this_property": ["The learned potential PET-OMat, relaxation, and quasi-harmonic phonons in supercells (22-atom unit cell): 2.5 min on 4 vCPUs (AMD EPYC).", "r²SCAN single point, 38 runs (44 atoms, spin-polarised): from 53 s (72 k-points) to 2.8 min (60 k-points) on 16 vCPUs (AMD EPYC), summing to 64 min.", "Together these used 17 vCPU-hours."]}}